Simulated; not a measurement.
{"formula": "Ni10GeB3", "space_group": "Fm-3m", "property": "orbital make-up of the electronic states", "method": {"name": "r²SCAN, with Löwdin's projections of the states", "program": "our DFT code", "known_error": "In our tests on 61 crystals, our DFT code and VASP agreed within 0.05 eV on a centre and 1 point on a share nine times in ten, but another choice of orbitals often changes a share by 10 to 60% of itself, and typically moves a centre by 0.1 eV, or by 0.3 for an early metal's d and 0.7 for a metal's p."}, "notes": ["Our DFT code projects the states on free atoms' orbitals, made orthogonal by Löwdin's method, and our own script averages over energy, so counts and shares are approximate.", "A shell's centre is the mean energy of the middle 80% of its filled states, over all its element's atoms, and its marks are the means around their 10% and 90% points. Its count includes its share of the bonds, so a formally empty shell has one too.", "Energies are from the Fermi level, and states are counted down to −12 eV, or −17 for Ge 4s, Ge 4p and B 2p. A shell may have gaps between its marks, so its centre is a mean and needn't be a level. Weight in a distant band can pull a mark far out, and the centre too.", "Densities of states are of both spins, and are converged to about 5%, except beside narrow peaks and in dips. Those at the Fermi level are averaged over about 0.1 eV, so beside a steep edge they take in its tail.", "The rest of the states lies in shells that aren't named, such as most elements' outer s, or in no orbital, as between the atoms. Most metals' empty p shells aren't projected on, so their neighbours' counts and shares take in part of that weight."], "values": {"filled_shells": {"Ni 3d": {"electrons_per_atom": 8.8, "centre_eV": -2.19, "lower_mark_eV": -4.4, "upper_mark_eV": -0.5}, "Ge 4s": {"electrons_per_atom": 1.5, "centre_eV": -9.74, "lower_mark_eV": -11.4, "upper_mark_eV": -4.6}, "Ge 4p": {"electrons_per_atom": 3.1, "centre_eV": -4.62, "lower_mark_eV": -7.0, "upper_mark_eV": -1.6}, "B 2p": {"electrons_per_atom": 2.8, "centre_eV": -4.75, "lower_mark_eV": -6.8, "upper_mark_eV": -2.4}}, "states_at_the_fermi_level_per_eV_per_atom": 0.32, "mean_states_per_eV_per_atom_in_ranges_from_the_fermi_level": {"−1.5 to 0 eV": 1.5, "−0.3 to 0 eV": 0.6, "0 to 0.3 eV": 0.46, "0 to 1.5 eV": 0.4}, "shares_at_the_fermi_level_percent": {"Ni 3d": 83, "B 2p": 6, "Ge 4p": 4, "Ge 4s": 1, "the rest": 7}, "states_at_the_fermi_level_per_eV_per_atom_of_its_element": {"Ni 3d": 0.38, "Ge 4s": 0.03, "Ge 4p": 0.18, "B 2p": 0.085}}, "structure": {"cell": {"a": 10.331}, "sites": [["Ni", "32f", 0.3807, 0.3807, 0.3807], ["Ni", "48h", 0, 0.1665, 0.1665], ["Ge", "8c", 0.25, 0.25, 0.25], ["B", "24e", 0.2731, 0, 0]], "relaxed_in": "r²SCAN", "starting_structure": "a calculated one from the Alexandria database"}, "ground_state": {"method": "r²SCAN", "program": "our DFT code", "energy_above_hull_meV_per_atom": 21, "magnetic_order": "none"}, "notes_on_the_results": {"notes": ["Within 1.5 eV of the Fermi level the density of states, per eV and atom and averaged over about 0.1 eV, is highest (2.25) at −0.45 eV. It stays above half of that from −0.88 to −0.23 eV. Within 1.5 eV of the Fermi level it is lowest (0.27) at +0.35 eV."]}, "run_times": {"this_property": ["Our DFT code, r²SCAN single point with density of states (28 atoms, 6×6×6 k-mesh, 11×11×11 k-mesh for the density of states): 72 s on 16 vCPUs (Intel Xeon)."]}}